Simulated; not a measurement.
{"formula": "Na2CeCoF8", "space_group": "P2/m", "property": "relaxed structure and formation energy", "method": {"name": "r²SCAN+U (U = 1 eV on Ce and 2.3 eV on Co)", "program": "dft", "known_error": "On oxides and halides of Ce and uranium in our tests, it missed measured formation enthalpies by 0.04 eV per atom on average."}, "notes": ["DFT took every step of the relaxation. No distortion of lower symmetry was looked for, except any that an order of spins or orbitals brings, so the crystal may be unstable against one.", "The hull is built from a list of measured and predicted phases of these elements, in the same method. Most of those were relaxed by a learned potential and then loosely by DFT, which in a few left the potential's cell as it was.", "The energies of the metals with a U, and of O₂, F₂ and Cl₂, each have a shift that is fitted to measured formation enthalpies.", "In our tests on fluorides of Cr and Co, the method favoured the metal's higher valence by about 0.2 eV per metal atom, which bears on the energy above the hull.", "A label such as F1 counts that element's sites, in the structure's order.", "The formation energy is relative to bcc Na, Ce's fitted energy, Co's fitted energy and F₂'s fitted energy.", "Our list of phases has no other structure of this formula, so none was compared.", "Its gap is called direct or indirect in the zone of the magnetic cell, which is twice as large as the crystal's primitive cell and folds its bands.", "In our tests on five chlorides and bromides, the gap in r²SCAN with a U was up to 1.5 eV too narrow. We have tested no fluoride, whose gap may be several eV too narrow.", "r²SCAN+U can choose the wrong magnetic order, or give one to a crystal that really has none."], "caution": "Some of these results are doubtful; see the notes after them.", "values": {"formation_energy_eV_per_atom": -3.212, "energy_above_hull_meV_per_atom": 80, "band_gap_eV": 0.78, "gap_is_direct": true, "least_direct_gap_eV": 0.78, "density_g_per_cm3": 4.28, "volume_Å3_per_atom": 12.83, "magnetic_order": "antiferromagnetic", "kind_of_order_is_decided_in_this_method": true, "net_moment_μB_per_formula_unit": 0.0, "dimensions_of_bonding": 3, "is_polar": false, "nearest_neighbours_Å": {"Co–F": 1.99, "Ce–F": 2.21, "Na–F": 2.23}, "neighbours": {"Na": "8 F at 2.23 to 2.49 Å [NaF₈ cube]", "Ce": "8 F (4 at 2.21, 2 at 2.25 and 2 at 2.39 Å) [CeF₈ cube]", "Co": "8 F (2 at 1.99, 4 at 2.27 and 2 at 2.57 Å, the nearest two 180° apart) [distorted CoF₈ cube]", "F1": "2 Ce at 2.25 and 2.39 Å and 2 Na at 2.49 Å", "F2": "2 Co at 1.99 and 2.57 Å and 2 Na at 2.23 Å", "F3": "1 Ce at 2.21 Å, 1 Co at 2.27 Å and 2 Na at 2.39 and 2.46 Å"}, "shortest_distances_of_other_pairs_Å": {"Na–Na": 3.27, "Na–Co": 3.63, "Ce–Co": 3.69, "Na–Ce": 3.84, "Ce–Ce": 3.86, "Co–Co": 3.86}, "lowest_mixture_of_other_formulas": [{"formula": "Na2CeF6", "space_group": "P321", "share_of_atoms": 0.75, "formation_energy_eV_per_atom": -3.602, "structure_is_from": "the Materials Project"}, {"formula": "CoF2", "space_group": "P4_2/mnm", "share_of_atoms": 0.25, "formation_energy_eV_per_atom": -2.363, "structure_is_from": "the Materials Project"}], "energy_above_that_mixture_meV_per_atom": 80}, "structure": {"cell": {"a": 3.86, "b": 7.381, "c": 5.412, "beta": 93}, "sites": [["Na", "2i", 0, 0.2784, 0], ["Ce", "1g", 0.5, 0, 0.5], ["Co", "1h", 0.5, 0.5, 0.5], ["F", "2m", 0.0049, 0, 0.261], ["F", "2n", 0.0723, 0.5, 0.2788], ["F", "4o", 0.4682, 0.2453, 0.7322]], "relaxed_in": "r²SCAN+U (U = 1 eV on Ce and 2.3 eV on Co)", "before_relaxation": {"source": "a calculated one from the Alexandria database", "space_group": "P2/m", "cell": {"a": 4.192, "b": 7.294, "c": 5.473, "beta": 93.68}, "sites": [["Na", "2i", 0, 0.2749, 0], ["Ce", "1g", 0.5, 0, 0.5], ["Co", "1h", 0.5, 0.5, 0.5], ["F", "2m", 0.0519, 0, 0.263], ["F", "2n", 0.1274, 0.5, 0.2741], ["F", "4o", 0.4199, 0.2448, 0.7262]]}}, "notes_on_the_results": {"notes": ["Through its 8 F, Na shares edges with 4 Na, 4 Ce and 4 Co. Through its 8 F, Ce shares edges with 8 Na, 2 Ce and 2 Co. Through its 8 F, Co shares edges with 8 Na, 2 Ce and 2 Co.", "Started from a learned potential's guess instead, DFT relaxes the crystal into another form, which isn't clearly lower.", "Occupations of the f and d shells' natural orbitals, out of 1 for each spin, with U = 1 eV on Ce and 2.3 eV on Co: Ce, 0.12, 0.08, 0.06, 0.04 × 2, 0.03, 0.02 in both spins; Co, majority 1.00 × 4, 0.99 and minority 1.00, 0.99, 0.10, 0.05, 0.04.", "The electrons with a U may settle in several states, and this is the lowest that a search found in this cell."]}, "run_times": {"relaxation_and_ground_state": ["The learned potential PET-OMat, first guess at the structure, which DFT may not use (12 atoms): 11 s on 4 vCPUs (AMD EPYC).", "r²SCAN+U single point, 20 runs: from 25 s (24 atoms, 16 k-points, spin-polarised, light settings) to 1.9 min (12 atoms, 60 k-points, spin-polarised) on 4 vCPUs (Intel Xeon), summing to 23 min.", "r²SCAN+U single point, 25 runs: from 20 s (12 atoms, 168 k-points, spin-polarised, light settings) to 82 s (24 atoms, 108 k-points, spin-polarised) on 16 vCPUs, summing to 18 min.", "r²SCAN+U search for the lowest filling of the orbitals, 4 runs (spin-polarised, light settings): from 40 s to 69 s (both of those: 12 atoms, 16 k-points) on 4 vCPUs (Intel Xeon), summing to 3.7 min.", "r²SCAN+U relaxation, 6 runs (spin-polarised): from 25 s (12 atoms, 72 k-points, 2 steps) to 7.5 min (24 atoms, 48 k-points, 12 steps) on 16 vCPUs (Intel Xeon), summing to 18 min.", "r²SCAN+U single point with band energies, 2 runs (24 atoms, 128 k-points, spin-polarised): 46 s (bands at 38 k-points) and 1.7 min (bands at 161 k-points) on 16 vCPUs (Intel Xeon).", "Together these used 12 vCPU-hours."]}}